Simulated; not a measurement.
{"formula": "C18H20Au2N8", "space_group": "P-1", "property": "Mössbauer parameters", "of": {"nucleus": "197Au"}, "method": {"name": "r²SCAN+rVV10", "program": "dft", "known_error": "Those of linear gold(I) were 11 to 38% too small, and those of square-planar gold(III) up to 1.9 mm/s off, most of all where the measured one is near zero."}, "notes": ["Spin–orbit coupling is left out, which can move the gradients at and beside Au. In our tests it moved some heavy elements' by next to nothing, and Bi's in Bi₂Se₃ by over half.", "The line was fitted to shifts from −1.47 to +2.45 mm/s, so one outside that range may be further off.", "The remaining notes are on the crystal's structure and ground state.", "In a crystal of molecules, the gap in r²SCAN+rVV10 was typically 35 to 45% narrower than by G₀W₀ in our tests."], "caution": "The crystal's structure or ground state is in some doubt; see the notes after the results.", "values": {"sites": {"Au": {"isomer_shift_mm_per_s": null, "quadrupole_splitting_mm_per_s": -9.69, "Vzz_1e21_V_per_m2": -91.3, "asymmetry": 0.07, "Vzz_axis": "towards a neighbouring C"}}}, "structure": {"cell": {"a": 6.813, "b": 6.831, "c": 10.79, "alpha": 93.93, "beta": 96.33, "gamma": 70.02}, "sites": [["Au", "2i", 0.2788, 0.0607, 0.4177], ["C", "2i", 0.045, 0.6458, 0.0851], ["C", "2i", 0.1088, 0.2045, 0.5552], ["C", "2i", 0.1438, 0.2995, 0.9888], ["C", "2i", 0.1893, 0.4448, 0.074], ["C", "2i", 0.2367, 0.8042, 0.8253], ["C", "2i", 0.2258, 0.6295, 0.7329], ["C", "2i", 0.3941, 0.9353, 0.2598], ["C", "2i", 0.3911, 0.3856, 0.1514], ["C", "2i", 0.5929, 0.4246, 0.3474], ["N", "2i", -0.0155, 0.2951, 0.6229], ["N", "2i", 0.3968, 0.4532, 0.2686], ["N", "2i", 0.4373, 0.8686, 0.1606], ["N", "2i", 0.439, 0.7349, 0.8993], ["H", "2i", 0.0826, 0.7587, 0.1498], ["H", "2i", 0.1142, 0.8421, 0.8889], ["H", "2i", 0.2579, 0.5407, 0.3038], ["H", "2i", 0.0782, 0.6763, 0.6738], ["H", "2i", 0.2553, 0.1433, 0.9826], ["H", "2i", 0.2208, 0.9453, 0.7766], ["H", "2i", 0.2348, 0.4926, 0.783], ["H", "2i", 0.4498, 0.7745, 0.9927], ["H", "2i", 0.5764, 0.57, 0.4011], ["H", "2i", 0.6167, 0.3011, 0.4132]], "relaxed_in": "r²SCAN+rVV10", "starting_structure": "a measured one from the Crystallography Open Database"}, "ground_state": {"method": "r²SCAN+rVV10", "program": "dft", "energy_above_hull_meV_per_atom": 196, "magnetic_order": "none"}, "notes_on_the_results": {"notes": ["The parameters are for atoms at rest. Velocities are for the γ ray of 77.3 keV. The splitting has the sign of eQVzz, for the ground level's tabulated quadrupole moment Q of +547 mb (Stone, IAEA, INDC(NDS)-0833, 2021).", "At Au the isomer shift comes out as +4.41 mm/s.", "By Löwdin's projections in the DFT code, Au's d orbitals hold 9.51 electrons, and dxy + dx²−y² − (dxz + dyz)/2 − dz² is +0.37, with z along the axis of Vzz. These counts move charge from anions to cations, so they compare only between sites with like neighbours, and to about 0.03 electron. A positive imbalance makes Vzz more positive, but uneven p orbitals, which aren't counted, often outweigh it.", "The isomer shift is against a source in Pt, from the density at the nucleus by a straight line that is fitted to the measured shifts of 12 sites. It misses those by nearly a fifth of their range, so the shift isn't given as a value.", "The remaining notes are on the crystal's structure and ground state.", "The crystal's relaxation moved far from the starting structure.", "Its volume ends 9% smaller and its cell's b ends 7% shorter than in the measured structure from which it began. The calculation leaves out thermal and zero-point expansion."]}, "run_times": {"this_property": ["r²SCAN+rVV10 single point with electric field gradients (48 atoms, 90 k-points): 68 s on 4 vCPUs (Intel Xeon).", "r²SCAN+rVV10 single point (48 atoms, 90 k-points): 37 s on 16 vCPUs (Intel Xeon).", "Together these used 14 vCPU-minutes."]}}